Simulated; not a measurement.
{"formula": "CaCuF4", "space_group": "I4/mcm", "property": "infrared spectrum", "method": {"name": "PBEsol+U (U = 7 eV on Cu), from the harmonic vibrations at Γ and the Born charges", "program": "dft", "known_error": "In our tests of r²SCAN on 200 measured infrared and Raman lines of 41 crystals, half of the frequencies were within 1.6% and nine in ten within 7%, soft ones worst, but no intensity was compared with a measurement; none of those tests was in PBEsol+U."}, "notes": ["By symmetry, the optical modes are 2A1g + B1g + 2B2g + 4Eg, seen in Raman spectra alone; 3A2u + 5Eu, seen in infrared spectra alone; and A1u + 2A2g + 3B1u + B2u, seen in neither.", "The lines are at their harmonic, transverse frequencies. Stability away from Γ wasn't calculated. Only some are described one by one, mostly the strongest. Intensities are areas, averaged over directions and for a mole of the formula as it's written. A relative one has the largest as 100, and is null where symmetry forbids the line. Brackets give the direction of the field that is absorbed. Only the main shares of the kinetic energy are given. A line with no motion named may still stretch bonds.", "The remaining notes are on the crystal's structure and ground state.", "r²SCAN can choose the wrong magnetic order, or give one to a crystal that really has none."], "caution": "The crystal's structure or ground state is in some doubt; see the notes after the results.", "structure": {"cell": {"a": 5.388, "c": 10.294}, "sites": [["Ca", "4a", 0, 0, 0.25], ["Cu", "4d", 0, 0.5, 0], ["F", "16l", 0.1787, 0.6787, 0.1278]], "relaxed_in": "r²SCAN", "starting_structure": "a measured one from the Crystallography Open Database"}, "values": {"infrared_active_lines": 8, "strongest_line_cm-1": 313, "its_intensity_km_per_mol": 372, "total_intensity_km_per_mol": 1460, "highest_polar_longitudinal_frequency_cm-1": 551, "lines": [{"frequency_cm-1": 95, "symmetry": "B1u", "relative_intensity": null, "raman_active": false, "kinetic_energy": "F 54%, Cu 46%", "motion": "shifts CuF₄ groups"}, {"frequency_cm-1": 103, "symmetry": "Eu (⊥ c)", "relative_intensity": 15, "raman_active": false, "kinetic_energy": "Cu 79%, F 19%"}, {"frequency_cm-1": 172, "symmetry": "A2u (∥ c)", "relative_intensity": 17, "raman_active": false, "kinetic_energy": "F 85%", "motion": "bends CuF₄ groups"}, {"frequency_cm-1": 189, "symmetry": "Eu (⊥ c)", "relative_intensity": 29, "raman_active": false, "kinetic_energy": "Ca 54%, Cu 24%, F 22%"}, {"frequency_cm-1": 240, "symmetry": "Eu (⊥ c)", "relative_intensity": 42, "raman_active": false, "kinetic_energy": "F 69%, Cu 28%", "motion": "bends CuF₄ groups"}, {"frequency_cm-1": 270, "symmetry": "A2u (∥ c)", "relative_intensity": 48, "raman_active": false, "kinetic_energy": "Ca 76%"}, {"frequency_cm-1": 313, "symmetry": "Eu (⊥ c)", "relative_intensity": 100, "raman_active": false, "kinetic_energy": "F 78%, Ca 18%", "motion": "bends CuF₄ groups"}, {"frequency_cm-1": 450, "symmetry": "A2u (∥ c)", "relative_intensity": 78, "raman_active": false, "kinetic_energy": "F 61%, Cu 39%", "motion": "stretches Cu–F antisymmetrically"}, {"frequency_cm-1": 463, "symmetry": "Eu (⊥ c)", "relative_intensity": 64, "raman_active": false, "kinetic_energy": "F 69%, Cu 31%", "motion": "stretches Cu–F antisymmetrically"}, {"frequency_cm-1": 498, "symmetry": "B2g", "relative_intensity": null, "raman_active": true, "kinetic_energy": "F 100%", "motion": "stretches Cu–F symmetrically"}], "all_absorbing_lines_cm-1": [103, 172, 189, 240, 270, 313, 450, 463], "their_relative_intensities": [15, 17, 29, 42, 48, 100, 78, 64]}, "ground_state": {"method": "r²SCAN", "program": "dft", "energy_above_hull_meV_per_atom": 0, "magnetic_order": "antiferromagnetic"}, "notes_on_the_results": {"notes": ["Perturbation theory here doesn't take r²SCAN with spin, so the crystal was relaxed again in PBEsol+U, with a U of 7 eV on Cu. These results are for that crystal, and the structure that is given is the one from which it began. The new cell is 0.5% smaller, and its gap on the k-mesh is 3.55 eV.", "The Born charges, as means over directions and each element's atoms, are 2.47 for Ca, 2.00 for Cu and −1.12 for F.", "The remaining notes are on the crystal's structure and ground state.", "Without a U, the gap in r²SCAN of a compound with moments on an open d shell can be several times too narrow."]}, "run_times": {"this_property": ["PBEsol+U single point, 5 runs (24 atoms, spin-polarised): from 4 s (16 k-points, light settings) to 28 s (128 k-points) on 4 vCPUs (AMD EPYC), summing to 59 s.", "PBEsol+U search for the lowest filling of the orbitals, 2 runs (24 atoms, 8 k-points, spin-polarised, light settings): 3 to 13 s each on 4 vCPUs (AMD EPYC).", "PBEsol+U relaxation (24 atoms, 36 k-points, spin-polarised, 5 steps): 13 s on 16 vCPUs (AMD EPYC).", "PBEsol+U single point with band energies, 2 runs (24 atoms, 128 k-points, spin-polarised): 7 s (bands at 13 k-points) and 10 s (bands at 43 k-points) on 16 vCPUs (AMD EPYC).", "PBEsol+U DFPT Γ-point phonons, permittivity and Born charges with their ground state (24 atoms, 36 k-points, spin-polarised): 11 min on 16 vCPUs (AMD EPYC).", "Together these used 3.1 vCPU-hours."]}}